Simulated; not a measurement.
{"material": "amorphous Ti₀.₉Y₀.₁O₁.₁₉N₀.₅₁ on SiGe₃", "family": "amorphous insulators on silicon, germanium and other cubic channels", "design": {"channel": "SiGe3", "host": "Ti", "guest": "Y", "share": 0.1, "nitrogen": 0.3}, "what": "one periodic stack of amorphous Ti₀.₉Y₀.₁O₁.₁₉N₀.₅₁ and SiGe₃(001), with two interfaces", "formula": "Ti44Y5Ge64N29O68Si24", "method": "A stack is periodic, with two abrupt interfaces on SiGe₃(001), and has no native oxide, interlayer, hydrogen or fixed charge. The insulator has just enough extra anions to take the electrons of the faces' cut bonds. The channel is an unstrained, ordered cell of eight atoms, and not a random alloy. The insulator was melted and quenched between the faces by the learned potential PET-MAD, with every mass set to 25 u, under restraints that keep the channel whole, its back bonds free of anions, the anions apart and the film unpolarised. Then r²SCAN relaxed it for up to about eight steps at one k-point, with the channel's inner planes held, and lined up the two sides by the potentials at their atoms. The insulator's edges are medians over 6 cells of the glass alone, which PET-MAD quenched and r²SCAN relaxed. They are from PBE0 with 1/ε∞ of exact exchange, in one snapshot of PET-MAD's zero-point and 300 K vibrations. The channel's edges are HSE06's at r²SCAN's lattice, with the valence edge raised as spin–orbit coupling raises r²SCAN's. The code is our DFT code, but for the channel's lattice and spin–orbit shift and the glass's ε∞, which are VASP's.", "check_against_measurements": {"summary": "This method failed its check, against internal photoemission from one group on 12 channels and photoemission from seven groups on silicon. Between channels, a change in the insulator's conduction edge over the channel's valence edge was 0.68 eV off (root mean square), where 0.5 was allowed and predicting no change gives 0.70. A change of insulator was 0.69 eV off for electrons, against 0.64, and 0.87 for holes, against 0.92. Without silica, both were about twice as far off as predicting no change. Against internal photoemission, the conduction edges of insulators other than silica lay 0.5 eV too low on silicon, on average, and 0.5 eV too high on germanium. Barriers for holes were 0.7 eV too high on average, and Al₂O₃'s and HfO₂'s on silicon 0.9 to 2.3 eV too high. Nine of the alloy channels weren't compared, SiGe among them. The channel's gap, which the barrier for electrons subtracts, is unchecked, as are the density, the permittivity and the bonds.", "properties": {}}, "caveats": ["The potential feels no long-range field, and it sets where the ions near the interface end up, and so the interface's dipole. Melting eight pairs again in r²SCAN moved their mean barriers by up to 0.7 eV, and the standard errors leave that out.", "A stack has a gap if r²SCAN gives it over 0.3 eV at its one k-point. The others are averaged in, and the mean is unsound if they are the majority.", "By our own rule, a cell is partly crystallised if its cations' strongest Bragg peak is over half a perfect crystal's. Glassy ones have 0.15 to 0.4 of it, and some lie between.", "The hybrid's gaps of these glasses can miss those of real films by about 2 eV either way. Silica's is 9.9 eV against a measured 8.9 (Afanas'ev and Stesmans, 2000)."], "this_stack": {"electron_barrier_ev": 0.291, "hole_barrier_ev": 2.017, "r2scan_gap_at_one_k_point_ev": 0.92}, "mean_of_all_stacks": {"electron_barrier_ev": 0.331, "hole_barrier_ev": 1.98, "percent_with_a_gap": 70.0}, "partly_crystallised": false, "strongest_bragg_peak_of_the_cations": 0.188, "mean_atom_of_the_channel_faces": {"bonds_to_insulator_anions": 2.0, "bonds_to_insulator_cations": 0.188, "bonds_along_the_face": 0.0, "share_with_under_four_bonds": 0.0}, "largest_force_left_ev_angstrom": 0.061, "quench_ps": 14.1, "structure_from_learned_potential": {"lattice_angstrom": [[11.229, 0.0, 0.0], [0.0, 11.229, 0.0], [0.0, 0.0, 30.93]], "sites_fractional": [["Ge", 0.0059, 0.9776, 0.4503], ["Ge", 0.2687, 0.2859, 0.4527], ["Ge", 0.0154, 0.5347, 0.4444], ["Ge", 0.2639, 0.7154, 0.469], ["Ge", 0.5146, 0.0109, 0.4606], ["Ge", 0.7227, 0.2138, 0.458], ["Ge", 0.5026, 0.4792, 0.4511], ["Ge", 0.7669, 0.7976, 0.45], ["Ge", 0.3736, 0.125, 0.4127], ["Ge", 0.3815, 0.6216, 0.41], ["Ge", 0.8811, 0.1247, 0.4114], ["Ge", 0.8645, 0.6398, 0.4044], ["Si", 0.1314, 0.3874, 0.4056], ["Si", 0.1514, 0.8639, 0.4121], ["Si", 0.6309, 0.3599, 0.4068], ["Si", 0.6213, 0.8931, 0.4052], ["Si", 0.254, 0.9985, 0.366], ["Si", 0.2551, 0.5052, 0.3625], ["Si", 0.7532, 0.007, 0.3631], ["Si", 0.7483, 0.4959, 0.3641], ["Ge", 0.003, 0.2545, 0.3649], ["Ge", 0.0092, 0.7583, 0.3637], ["Ge", 0.4979, 0.2458, 0.3635], ["Ge", 0.5032, 0.754, 0.3644], ["Ge", 0.1264, 0.1236, 0.3177], ["Ge", 0.3736, 0.3764, 0.3177], ["Ge", 0.1264, 0.6236, 0.3177], ["Ge", 0.3736, 0.8764, 0.3177], ["Ge", 0.6264, 0.1236, 0.3177], ["Ge", 0.8736, 0.3764, 0.3177], ["Ge", 0.6264, 0.6236, 0.3177], ["Ge", 0.8736, 0.8764, 0.3177], ["Ge", 0.0014, 0.9986, 0.2713], ["Ge", 0.2486, 0.2514, 0.2713], ["Ge", 0.0014, 0.4986, 0.2713], ["Ge", 0.2486, 0.7514, 0.2713], ["Ge", 0.5014, 0.9986, 0.2713], ["Ge", 0.7486, 0.2514, 0.2713], ["Ge", 0.5014, 0.4986, 0.2713], ["Ge", 0.7486, 0.7514, 0.2713], ["Ge", 0.3736, 0.1236, 0.2259], ["Ge", 0.3736, 0.6236, 0.2259], ["Ge", 0.8736, 0.1236, 0.2259], ["Ge", 0.8736, 0.6236, 0.2259], ["Si", 0.1264, 0.3764, 0.2259], ["Si", 0.1264, 0.8764, 0.2259], ["Si", 0.6264, 0.3764, 0.2259], ["Si", 0.6264, 0.8764, 0.2259], ["Si", 0.2486, 0.9986, 0.1815], ["Si", 0.2486, 0.4986, 0.1815], ["Si", 0.7486, 0.9986, 0.1815], ["Si", 0.7486, 0.4986, 0.1815], ["Ge", 0.0014, 0.2514, 0.1815], ["Ge", 0.0014, 0.7514, 0.1815], ["Ge", 0.5014, 0.2514, 0.1815], ["Ge", 0.5014, 0.7514, 0.1815], ["Ge", 0.1264, 0.1236, 0.1361], ["Ge", 0.3736, 0.3764, 0.1361], ["Ge", 0.1264, 0.6236, 0.1361], ["Ge", 0.3736, 0.8764, 0.1361], ["Ge", 0.6264, 0.1236, 0.1361], ["Ge", 0.8736, 0.3764, 0.1361], ["Ge", 0.6264, 0.6236, 0.1361], ["Ge", 0.8736, 0.8764, 0.1361], ["Ge", 0.9935, 0.9985, 0.0895], ["Ge", 0.2506, 0.2563, 0.088], ["Ge", 0.9975, 0.5044, 0.0882], ["Ge", 0.251, 0.7547, 0.0874], ["Ge", 0.493, 0.0018, 0.0876], ["Ge", 0.7494, 0.2448, 0.0903], ["Ge", 0.5018, 0.4991, 0.0859], ["Ge", 0.7511, 0.7492, 0.0861], ["Ge", 0.3645, 0.1276, 0.0388], ["Ge", 0.3744, 0.6288, 0.0383], ["Ge", 0.8614, 0.1138, 0.0422], ["Ge", 0.8689, 0.6138, 0.036], ["Si", 0.1306, 0.3887, 0.0441], ["Si", 0.1197, 0.8822, 0.0442], ["Si", 0.6279, 0.3609, 0.0438], ["Si", 0.6209, 0.8779, 0.044], ["Si", 0.1923, 0.0438, 0.0005], ["Si", 0.2353, 0.5221, 0.9935], ["Si", 0.7134, 0.0092, 0.9949], ["Si", 0.7788, 0.4356, 0.9982], ["Ge", 0.9948, 0.2565, 0.0074], ["Ge", 0.035, 0.7253, 0.9966], ["Ge", 0.5166, 0.2319, 0.991], ["Ge", 0.517, 0.7511, 0.9909], ["N", 0.4792, 0.2815, 0.9363], ["O", 0.3204, 0.6843, 0.6479], ["O", 0.0274, 0.7131, 0.6553], ["O", 0.5114, 0.9802, 0.6641], ["O", 0.9946, 0.111, 0.6659], ["N", 0.9576, 0.3564, 0.6492], ["Ti", 0.0772, 0.2606, 0.6946], ["Ti", 0.1021, 0.4248, 0.8708], ["Ti", 0.2511, 0.1565, 0.8617], ["O", 0.4706, 0.5204, 0.6993], ["O", 0.8905, 0.8512, 0.7198], ["O", 0.2124, 0.1936, 0.6743], ["N", 0.7454, 0.0384, 0.6475], ["Ti", 0.9039, 0.3895, 0.5313], ["N", 0.1462, 0.6268, 0.9693], ["O", 0.6341, 0.9739, 0.8829], ["O", 0.0885, 0.4326, 0.8144], ["Ti", 0.3437, 0.9215, 0.9197], ["O", 0.799, 0.7757, 0.8858], ["Ti", 0.8379, 0.3736, 0.912], ["O", 0.4578, 0.2793, 0.8399], ["N", 0.604, 0.6792, 0.9468], ["Ti", 0.6381, 0.8242, 0.9132], ["O", 0.4184, 0.1643, 0.5318], ["O", 0.2375, 0.9681, 0.9595], ["Ti", 0.8507, 0.2213, 0.7636], ["N", 0.8429, 0.0696, 0.7323], ["O", 0.1236, 0.6506, 0.7652], ["Ti", 0.8505, 0.7062, 0.6893], ["O", 0.3831, 0.548, 0.7903], ["Y", 0.8892, 0.149, 0.5999], ["O", 0.8659, 0.1424, 0.8135], ["N", 0.2701, 0.145, 0.8014], ["O", 0.9976, 0.9289, 0.799], ["O", 0.0568, 0.7444, 0.8513], ["N", 0.6296, 0.4635, 0.7771], ["Ti", 0.0083, 0.6169, 0.5325], ["O", 0.8621, 0.6076, 0.8024], ["Ti", 0.7713, 0.5316, 0.758], ["O", 0.0961, 0.1066, 0.8486], ["Y", 0.3813, 0.6735, 0.8479], ["N", 0.4712, 0.9414, 0.5131], ["Ti", 0.6514, 0.4243, 0.535], ["O", 0.9348, 0.5837, 0.7208], ["Ti", 0.5896, 0.9179, 0.8259], ["O", 0.6344, 0.5719, 0.6204], ["Ti", 0.1188, 0.1473, 0.535], ["O", 0.2257, 0.56, 0.8807], ["O", 0.4764, 0.8594, 0.7893], ["O", 0.8595, 0.5706, 0.6436], ["Y", 0.2985, 0.5895, 0.7211], ["Ti", 0.3859, 0.829, 0.6547], ["N", 0.6486, 0.0858, 0.4834], ["O", 0.6233, 0.1115, 0.9742], ["N", 0.3495, 0.7008, 0.5188], ["N", 0.488, 0.4996, 0.8747], ["N", 0.9196, 0.5118, 0.4907], ["Ti", 0.1145, 0.0816, 0.7883], ["O", 0.2778, 0.415, 0.5713], ["O", 0.3993, 0.8579, 0.5919], ["Ti", 0.6829, 0.9669, 0.5327], ["Ti", 0.857, 0.9418, 0.7705], ["O", 0.2411, 0.3178, 0.8829], ["N", 0.7638, 0.5215, 0.8795], ["Ti", 0.1115, 0.7901, 0.7987], ["O", 0.8838, 0.3906, 0.7611], ["O", 0.0092, 0.7903, 0.9429], ["Ti", 0.5923, 0.6044, 0.677], ["O", 0.5489, 0.0786, 0.8143], ["O", 0.6956, 0.4446, 0.9541], ["Ti", 0.6124, 0.1484, 0.6343], ["Ti", 0.8761, 0.9938, 0.681], ["N", 0.7675, 0.2376, 0.8918], ["Ti", 0.7453, 0.6806, 0.5952], ["Ti", 0.5929, 0.3425, 0.7236], ["Ti", 0.3838, 0.3891, 0.9082], ["O", 0.1183, 0.6332, 0.479], ["N", 0.7994, 0.7992, 0.6371], ["N", 0.2092, 0.2508, 0.5061], ["Ti", 0.8864, 0.8847, 0.9206], ["O", 0.5182, 0.3688, 0.5583], ["N", 0.1588, 0.5014, 0.6367], ["Ti", 0.4745, 0.8002, 0.5416], ["O", 0.0243, 0.9495, 0.6139], ["Ti", 0.795, 0.4198, 0.6342], ["Ti", 0.3882, 0.0868, 0.6759], ["Ti", 0.4904, 0.4333, 0.8085], ["Ti", 0.6424, 0.8909, 0.6293], ["O", 0.4499, 0.3161, 0.7587], ["Ti", 0.4067, 0.0461, 0.569], ["O", 0.6942, 0.2441, 0.7506], ["O", 0.2325, 0.0465, 0.5732], ["N", 0.389, 0.3833, 0.4764], ["O", 0.0405, 0.1946, 0.7495], ["N", 0.1131, 0.4259, 0.7177], ["Ti", 0.1368, 0.6765, 0.9056], ["O", 0.3153, 0.4545, 0.9575], ["O", 0.4008, 0.0576, 0.7389], ["N", 0.7855, 0.4574, 0.5702], ["O", 0.9606, 0.2342, 0.537], ["O", 0.4846, 0.8732, 0.9495], ["N", 0.0375, 0.4769, 0.5602], ["Ti", 0.343, 0.9006, 0.7596], ["O", 0.8892, 0.7042, 0.5625], ["O", 0.6882, 0.8194, 0.4985], ["Ti", 0.8719, 0.6313, 0.8613], ["O", 0.0012, 0.5584, 0.8922], ["O", 0.5482, 0.7657, 0.6607], ["Y", 0.2666, 0.6166, 0.586], ["N", 0.8917, 0.3522, 0.9755], ["O", 0.5434, 0.2228, 0.6825], ["O", 0.7275, 0.8883, 0.7989], ["N", 0.7588, 0.9089, 0.9569], ["O", 0.4267, 0.1484, 0.6186], ["O", 0.6975, 0.4294, 0.6868], ["O", 0.7224, 0.259, 0.6162], ["O", 0.3475, 0.7885, 0.7186], ["O", 0.7465, 0.3154, 0.5033], ["Ti", 0.0198, 0.512, 0.6682], ["O", 0.5491, 0.7756, 0.8637], ["Y", 0.573, 0.1599, 0.8852], ["Ti", 0.9912, 0.7876, 0.6071], ["O", 0.109, 0.7227, 0.5695], ["O", 0.1001, 0.2037, 0.5976], ["Ti", 0.0325, 0.4989, 0.7627], ["O", 0.5898, 0.0281, 0.5851], ["N", 0.3627, 0.0511, 0.8851], ["N", 0.2757, 0.9714, 0.6583], ["O", 0.9289, 0.0278, 0.9028], ["O", 0.2689, 0.8019, 0.8083], ["O", 0.1792, 0.9514, 0.7594], ["Ti", 0.1272, 0.3815, 0.5982], ["Ti", 0.1534, 0.0573, 0.6301], ["N", 0.6356, 0.7984, 0.576], ["N", 0.985, 0.3139, 0.888], ["N", 0.7137, 0.6543, 0.7171], ["O", 0.1012, 0.1473, 0.9834], ["Ti", 0.911, 0.1674, 0.872], ["O", 0.5983, 0.5317, 0.4941], ["O", 0.2727, 0.7814, 0.8983], ["Ti", 0.3726, 0.3235, 0.5342], ["Ti", 0.4311, 0.172, 0.7882], ["Ti", 0.6239, 0.5411, 0.9116], ["O", 0.8169, 0.0191, 0.5522], ["O", 0.904, 0.8651, 0.4665], ["O", 0.0696, 0.0312, 0.4984]]}, "structure_after_r2scan": {"lattice_angstrom": [[11.229, 0.0, 0.0], [0.0, 11.229, 0.0], [0.0, 0.0, 30.93]], "sites_fractional": [["Ge", 0.0013, 0.9747, 0.4512], ["Ge", 0.2686, 0.2839, 0.4539], ["Ge", 0.0148, 0.5313, 0.445], ["Ge", 0.2598, 0.7124, 0.4666], ["Ge", 0.5123, 0.0074, 0.4614], ["Ge", 0.7205, 0.2103, 0.4579], ["Ge", 0.502, 0.478, 0.4498], ["Ge", 0.7657, 0.7948, 0.4514], ["Ge", 0.3712, 0.1231, 0.4141], ["Ge", 0.3806, 0.6194, 0.4093], ["Ge", 0.8795, 0.1224, 0.4123], ["Ge", 0.8639, 0.6361, 0.4057], ["Si", 0.1316, 0.3849, 0.4069], ["Si", 0.1468, 0.8642, 0.4127], ["Si", 0.6293, 0.3569, 0.4072], ["Si", 0.6209, 0.8894, 0.4065], ["Si", 0.2522, 0.9968, 0.3659], ["Si", 0.2536, 0.5027, 0.3622], ["Si", 0.7507, 0.0056, 0.3634], ["Si", 0.7475, 0.4939, 0.3641], ["Ge", 0.002, 0.2529, 0.3651], ["Ge", 0.0067, 0.7564, 0.3639], ["Ge", 0.4962, 0.244, 0.3634], ["Ge", 0.5029, 0.7533, 0.3639], ["Ge", 0.1264, 0.1236, 0.3177], ["Ge", 0.3736, 0.3764, 0.3177], ["Ge", 0.1264, 0.6236, 0.3177], ["Ge", 0.3736, 0.8764, 0.3177], ["Ge", 0.6264, 0.1236, 0.3177], ["Ge", 0.8736, 0.3764, 0.3177], ["Ge", 0.6264, 0.6236, 0.3177], ["Ge", 0.8736, 0.8764, 0.3177], ["Ge", 0.0014, 0.9986, 0.2713], ["Ge", 0.2486, 0.2514, 0.2713], ["Ge", 0.0014, 0.4986, 0.2713], ["Ge", 0.2486, 0.7514, 0.2713], ["Ge", 0.5014, 0.9986, 0.2713], ["Ge", 0.7486, 0.2514, 0.2713], ["Ge", 0.5014, 0.4986, 0.2713], ["Ge", 0.7486, 0.7514, 0.2713], ["Ge", 0.3736, 0.1236, 0.2259], ["Ge", 0.3736, 0.6236, 0.2259], ["Ge", 0.8736, 0.1236, 0.2259], ["Ge", 0.8736, 0.6236, 0.2259], ["Si", 0.1264, 0.3764, 0.2259], ["Si", 0.1264, 0.8764, 0.2259], ["Si", 0.6264, 0.3764, 0.2259], ["Si", 0.6264, 0.8764, 0.2259], ["Si", 0.2486, 0.9986, 0.1815], ["Si", 0.2486, 0.4986, 0.1815], ["Si", 0.7486, 0.9986, 0.1815], ["Si", 0.7486, 0.4986, 0.1815], ["Ge", 0.0014, 0.2514, 0.1815], ["Ge", 0.0014, 0.7514, 0.1815], ["Ge", 0.5014, 0.2514, 0.1815], ["Ge", 0.5014, 0.7514, 0.1815], ["Ge", 0.1264, 0.1236, 0.1361], ["Ge", 0.3736, 0.3764, 0.1361], ["Ge", 0.1264, 0.6236, 0.1361], ["Ge", 0.3736, 0.8764, 0.1361], ["Ge", 0.6264, 0.1236, 0.1361], ["Ge", 0.8736, 0.3764, 0.1361], ["Ge", 0.6264, 0.6236, 0.1361], ["Ge", 0.8736, 0.8764, 0.1361], ["Ge", 0.9934, 0.9979, 0.0903], ["Ge", 0.2511, 0.2558, 0.0886], ["Ge", 0.9978, 0.5038, 0.0883], ["Ge", 0.2524, 0.7542, 0.0885], ["Ge", 0.4928, 0.0016, 0.0885], ["Ge", 0.749, 0.2449, 0.0908], ["Ge", 0.503, 0.4991, 0.087], ["Ge", 0.7524, 0.748, 0.0868], ["Ge", 0.3654, 0.1267, 0.0393], ["Ge", 0.3761, 0.628, 0.0397], ["Ge", 0.8622, 0.1142, 0.0428], ["Ge", 0.8698, 0.6137, 0.0354], ["Si", 0.1314, 0.3878, 0.0446], ["Si", 0.1205, 0.8804, 0.046], ["Si", 0.6287, 0.3631, 0.0444], ["Si", 0.6236, 0.8794, 0.0458], ["Si", 0.1929, 0.041, 0.0029], ["Si", 0.2385, 0.5204, 0.9956], ["Si", 0.7153, 0.0092, 0.9965], ["Si", 0.7791, 0.4359, 0.9982], ["Ge", 0.9953, 0.2564, 0.0089], ["Ge", 0.0388, 0.7238, 0.9987], ["Ge", 0.5191, 0.2315, 0.9933], ["Ge", 0.52, 0.7517, 0.9943], ["N", 0.4813, 0.2811, 0.9385], ["O", 0.3205, 0.6688, 0.6573], ["O", 0.0247, 0.7315, 0.6577], ["O", 0.5111, 0.9649, 0.6653], ["O", 0.9966, 0.0977, 0.6667], ["N", 0.9537, 0.3439, 0.6513], ["Ti", 0.0781, 0.2468, 0.6952], ["Ti", 0.1054, 0.4202, 0.8722], ["Ti", 0.2537, 0.1541, 0.863], ["O", 0.4832, 0.5042, 0.7048], ["O", 0.8813, 0.857, 0.723], ["O", 0.2152, 0.1794, 0.6754], ["N", 0.7441, 0.0299, 0.6474], ["Ti", 0.9027, 0.3866, 0.5319], ["N", 0.1501, 0.6255, 0.9714], ["O", 0.6261, 0.9676, 0.8864], ["O", 0.0936, 0.4254, 0.8159], ["Ti", 0.3435, 0.9188, 0.9225], ["O", 0.8063, 0.7735, 0.8889], ["Ti", 0.8427, 0.3709, 0.912], ["O", 0.466, 0.2776, 0.8422], ["N", 0.6087, 0.6774, 0.9513], ["Ti", 0.6428, 0.8171, 0.9165], ["O", 0.4265, 0.1717, 0.5345], ["O", 0.2355, 0.9637, 0.9617], ["Ti", 0.8358, 0.2212, 0.7659], ["N", 0.8335, 0.0774, 0.7326], ["O", 0.1292, 0.6359, 0.7674], ["Ti", 0.8614, 0.7086, 0.6915], ["O", 0.3895, 0.5539, 0.7931], ["Y", 0.8935, 0.1455, 0.6016], ["O", 0.8645, 0.1207, 0.8125], ["N", 0.2814, 0.145, 0.8027], ["O", 0.0083, 0.9196, 0.7957], ["O", 0.05, 0.734, 0.8557], ["N", 0.6348, 0.4708, 0.7831], ["Ti", 0.0088, 0.6133, 0.5331], ["O", 0.8687, 0.6092, 0.8048], ["Ti", 0.7761, 0.5305, 0.7618], ["O", 0.1032, 0.101, 0.8478], ["Y", 0.389, 0.685, 0.8472], ["N", 0.4681, 0.9412, 0.516], ["Ti", 0.65, 0.4232, 0.5331], ["O", 0.9422, 0.5773, 0.7215], ["Ti", 0.5928, 0.9145, 0.8298], ["O", 0.6482, 0.5561, 0.6257], ["Ti", 0.1203, 0.1442, 0.536], ["O", 0.2297, 0.5566, 0.8826], ["O", 0.4608, 0.8526, 0.803], ["O", 0.8698, 0.5631, 0.6441], ["Y", 0.3067, 0.587, 0.7258], ["Ti", 0.3886, 0.816, 0.6577], ["N", 0.6462, 0.083, 0.4842], ["O", 0.6248, 0.1109, 0.9758], ["N", 0.3497, 0.6997, 0.5159], ["N", 0.4904, 0.5006, 0.8773], ["N", 0.919, 0.5086, 0.4917], ["Ti", 0.1269, 0.0807, 0.787], ["O", 0.279, 0.4282, 0.57], ["O", 0.3936, 0.8133, 0.5946], ["Ti", 0.6805, 0.967, 0.5325], ["Ti", 0.8584, 0.957, 0.7758], ["O", 0.2441, 0.3143, 0.885], ["N", 0.7698, 0.5191, 0.881], ["Ti", 0.0993, 0.7722, 0.802], ["O", 0.884, 0.3862, 0.7645], ["O", 0.0129, 0.7893, 0.9453], ["Ti", 0.6014, 0.5977, 0.6814], ["O", 0.5551, 0.0734, 0.8173], ["O", 0.6956, 0.4441, 0.9541], ["Ti", 0.6159, 0.1421, 0.6356], ["Ti", 0.8705, 0.9932, 0.6846], ["N", 0.7709, 0.2337, 0.8914], ["Ti", 0.7487, 0.6717, 0.5964], ["Ti", 0.584, 0.3449, 0.7228], ["Ti", 0.3861, 0.3882, 0.9103], ["O", 0.1177, 0.6291, 0.4792], ["N", 0.7993, 0.7898, 0.6384], ["N", 0.2127, 0.2499, 0.5086], ["Ti", 0.8916, 0.8834, 0.9229], ["O", 0.5172, 0.3755, 0.559], ["N", 0.1536, 0.4978, 0.6359], ["Ti", 0.4718, 0.7908, 0.5406], ["O", 0.0305, 0.95, 0.6084], ["Ti", 0.7865, 0.4212, 0.6342], ["Ti", 0.3897, 0.075, 0.6768], ["Ti", 0.4949, 0.4355, 0.812], ["Ti", 0.6415, 0.8812, 0.6295], ["O", 0.4505, 0.321, 0.7618], ["Ti", 0.4113, 0.0509, 0.568], ["O", 0.6816, 0.2481, 0.7581], ["O", 0.2408, 0.0455, 0.573], ["N", 0.3893, 0.3831, 0.4764], ["O", 0.0445, 0.187, 0.7506], ["N", 0.1133, 0.4111, 0.7184], ["Ti", 0.1422, 0.6696, 0.9084], ["O", 0.3176, 0.4529, 0.9594], ["O", 0.4152, 0.0527, 0.7407], ["N", 0.7797, 0.4584, 0.5702], ["O", 0.9629, 0.2319, 0.5393], ["O", 0.4844, 0.8685, 0.9516], ["N", 0.0306, 0.4716, 0.5616], ["Ti", 0.3443, 0.9037, 0.7627], ["O", 0.8894, 0.7002, 0.5629], ["O", 0.6829, 0.8193, 0.4997], ["Ti", 0.8792, 0.6297, 0.864], ["O", 0.0047, 0.5482, 0.8956], ["O", 0.5515, 0.7522, 0.6625], ["Y", 0.2717, 0.6261, 0.5903], ["N", 0.8911, 0.3508, 0.976], ["O", 0.5515, 0.2199, 0.6851], ["O", 0.7317, 0.8887, 0.801], ["N", 0.7645, 0.9096, 0.9589], ["O", 0.4329, 0.1429, 0.6221], ["O", 0.7027, 0.4242, 0.6906], ["O", 0.7237, 0.2533, 0.6171], ["O", 0.3609, 0.7873, 0.7238], ["O", 0.7451, 0.3107, 0.5037], ["Ti", 0.0169, 0.4931, 0.6692], ["O", 0.5713, 0.7576, 0.8665], ["Y", 0.575, 0.1577, 0.8881], ["Ti", 0.9899, 0.7892, 0.6069], ["O", 0.109, 0.715, 0.5709], ["O", 0.1057, 0.2001, 0.5991], ["Ti", 0.0368, 0.4862, 0.7629], ["O", 0.5867, 0.0183, 0.5867], ["N", 0.3627, 0.0483, 0.8878], ["N", 0.28, 0.9599, 0.6578], ["O", 0.9339, 0.0261, 0.9033], ["O", 0.2507, 0.8056, 0.8092], ["O", 0.1938, 0.9674, 0.7531], ["Ti", 0.1325, 0.381, 0.5963], ["Ti", 0.1573, 0.0503, 0.6296], ["N", 0.6342, 0.7836, 0.5783], ["N", 0.987, 0.3068, 0.8877], ["N", 0.7234, 0.6508, 0.7189], ["O", 0.102, 0.1444, 0.986], ["Ti", 0.9118, 0.1614, 0.8714], ["O", 0.5954, 0.5324, 0.4934], ["O", 0.2758, 0.7797, 0.8992], ["Ti", 0.3728, 0.3315, 0.5342], ["Ti", 0.4416, 0.172, 0.7898], ["Ti", 0.6274, 0.5444, 0.9121], ["O", 0.8123, 0.0174, 0.554], ["O", 0.9025, 0.8607, 0.4691], ["O", 0.0686, 0.032, 0.4986]]}, "definitions": "The barrier for holes is the channel's valence edge less the insulator's, and that for electrons is the insulator's conduction edge less the channel's. By our own rule, the glass's valence edge passes over one filled level for every 20 anions, which in oxides usually puts it 0.2 to 0.7 eV under the highest, and with nitrogen can put it further. Its conduction edge passes over up to as many empty levels that are spread over fewer than ten atoms.", "run_times": ["r²SCAN and HSE06 on the channel's crystal in our DFT code (8 atoms): 227 s on 16 vCPUs (AMD EPYC).", "melt, quench and vibrations of the glass with PET-MAD, 6 runs (108 atoms): 2,085 to 2,229 s each on 4 vCPUs (AMD EPYC).", "r²SCAN relaxation of the glass in our DFT code, 6 runs (108 atoms): 221 to 739 s each on 16 vCPUs (Intel Xeon).", "levels of the glass in our DFT code, once with HSE06 and twice with dielectric-dependent PBE0, 6 runs (108 atoms): 300 to 381 s each on 16 vCPUs (AMD EPYC, Intel Xeon).", "melt and quench of the insulator on the channel with PET-MAD, 10 runs (234 atoms): 623 to 1,504 s each on 16 vCPUs (AMD EPYC, Intel Xeon).", "r²SCAN relaxation of the stack in our DFT code, 10 runs (234 atoms): 295 to 646 s each on 16 vCPUs (Intel Xeon)."]}